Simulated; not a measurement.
{"series": "Ions by the loss of X from Sn(NHtBu)X3, in the gas", "what_changes": "the ligand X", "about": "These values are gathered from the members' own records, and the series may have further members that aren't given here. A pair of members is compared in the methods that have both. The methods disagree on it if two put it in opposite orders, each by more than any stated margin, and it's otherwise too close to tell if one is within that margin. Signs are counted likewise. A percentage is null where the mean size is within the margin. Agreement between methods doesn't show that they're right.", "quantities": [{"quantity": "the threshold at 0 K of dissociative attachment, with the electron on what is lost, in eV", "methods_and_checks": ["A threshold is the least energy that an electron has to bring for the parts at rest, with no barrier or resonance calculated, and a negative one means that the step gives out energy. Single points in PySCF, in a triple-zeta basis with diffuse functions (quadruple zeta for CCSD(T)), on ωB97X-D3(BJ) structures, with a shared spin–orbit shift and, unless the value is vertical, zero-point energy. A member may never have been made. Each ion has the lowest form that any start reached. Other isomers weren't searched for, and may lie lower. Thresholds of attachment aren't checked against measurements."], "members": [{"member": "e⁻ + SnH3(NHtBu) → SnH2(NHtBu) + H⁻ (X = H)", "ωB97M-V": 2.29, "PBE0-D3(BJ)": 2.31, "r²SCAN-D4": 2.19, "B2GP-PLYP-D3(BJ)": 2.45, "CCSD(T)": 2.35}, {"member": "e⁻ + SnMe3(NHtBu) → SnMe2(NHtBu) + CH3⁻ (X = Me)", "ωB97M-V": 2.83, "PBE0-D3(BJ)": 2.81, "r²SCAN-D4": 2.64, "B2GP-PLYP-D3(BJ)": 2.83}, {"member": "e⁻ + SnCl3(NHtBu) → SnCl2(NHtBu) + Cl⁻ (X = Cl)", "ωB97M-V": 0.02, "PBE0-D3(BJ)": -0.04, "r²SCAN-D4": -0.15, "B2GP-PLYP-D3(BJ)": 0.0}], "agreement": {"margin": 0.05, "all methods": {"on_each_member's_sign": {"agree": 2, "disagree": 0, "too_close_to_tell": 1}, "on_each_pair's_order": {"agree": 3, "disagree": 0}}, "PBE0-D3(BJ) against ωB97M-V": {"on_each_member's_sign": {"agree": 2, "disagree": 0, "too_close_to_tell": 1}, "on_each_pair's_order": {"agree": 3, "disagree": 0}, "mean_difference": -0.02, "mean_absolute_difference_as_percent_of_the_mean_size": 1.9, "mean_absolute_difference_in_changes_between_members_as_percent_of_their_mean_size": 2.8}, "r²SCAN-D4 against ωB97M-V": {"on_each_member's_sign": {"agree": 2, "disagree": 0, "too_close_to_tell": 1}, "on_each_pair's_order": {"agree": 3, "disagree": 0}, "mean_difference": -0.153, "mean_absolute_difference_as_percent_of_the_mean_size": 8.9, "mean_absolute_difference_in_changes_between_members_as_percent_of_their_mean_size": 3.2}, "B2GP-PLYP-D3(BJ) against ωB97M-V": {"on_each_member's_sign": {"agree": 2, "disagree": 0, "too_close_to_tell": 1}, "on_each_pair's_order": {"agree": 3, "disagree": 0}, "mean_difference": 0.0467, "mean_absolute_difference_as_percent_of_the_mean_size": 3.5, "mean_absolute_difference_in_changes_between_members_as_percent_of_their_mean_size": 6.4}}}, {"quantity": "the threshold at 0 K of dissociative ionisation, in eV", "methods_and_checks": ["A threshold is the least energy that an electron has to bring for the parts at rest, with no barrier or resonance calculated, and a negative one means that the step gives out energy. Single points in PySCF, in a triple-zeta basis with diffuse functions (quadruple zeta for CCSD(T)), on ωB97X-D3(BJ) structures, with a shared spin–orbit shift and, unless the value is vertical, zero-point energy. A member may never have been made. Each ion has the lowest form that any start reached. Other isomers weren't searched for, and may lie lower. The check that follows covers only the members that are marked as within it. On 16 measured thresholds of dissociative ionisation (of halomethanes, three hydrides and three carbonyls), ωB97M-V is off by a mean of 0.25 eV (2.1%), which passes the limit of 3% that was set beforehand, as do its trends."], "members": [{"member": "e⁻ + SnH3(NHtBu) → SnH2(NHtBu)⁺ + H + 2 e⁻ (X = H)", "ωB97M-V": 9.6, "PBE0-D3(BJ)": 9.45, "r²SCAN-D4": 9.51, "B2GP-PLYP-D3(BJ)": 9.43, "CCSD(T)": 9.59}, {"member": "e⁻ + SnMe3(NHtBu) → SnMe2(NHtBu)⁺ + CH3 + 2 e⁻ (X = Me)", "ωB97M-V": 8.84, "PBE0-D3(BJ)": 8.68, "r²SCAN-D4": 8.55, "B2GP-PLYP-D3(BJ)": 8.68}, {"member": "e⁻ + SnCl3(NHtBu) → SnCl2(NHtBu)⁺ + Cl + 2 e⁻ (X = Cl)", "ωB97M-V": 11.28, "PBE0-D3(BJ)": 11.17, "r²SCAN-D4": 11.22, "B2GP-PLYP-D3(BJ)": 11.16}], "agreement": {"margin": 0.05, "all methods": {"on_each_member's_sign": {"agree": 3, "disagree": 0}, "on_each_pair's_order": {"agree": 3, "disagree": 0}}, "PBE0-D3(BJ) against ωB97M-V": {"on_each_member's_sign": {"agree": 3, "disagree": 0}, "on_each_pair's_order": {"agree": 3, "disagree": 0}, "mean_difference": -0.14, "mean_absolute_difference_as_percent_of_the_mean_size": 1.4, "mean_absolute_difference_in_changes_between_members_as_percent_of_their_mean_size": 2.0}, "r²SCAN-D4 against ωB97M-V": {"on_each_member's_sign": {"agree": 3, "disagree": 0}, "on_each_pair's_order": {"agree": 3, "disagree": 0}, "mean_difference": -0.147, "mean_absolute_difference_as_percent_of_the_mean_size": 1.5, "mean_absolute_difference_in_changes_between_members_as_percent_of_their_mean_size": 9.4}, "B2GP-PLYP-D3(BJ) against ωB97M-V": {"on_each_member's_sign": {"agree": 3, "disagree": 0}, "on_each_pair's_order": {"agree": 3, "disagree": 0}, "mean_difference": -0.15, "mean_absolute_difference_as_percent_of_the_mean_size": 1.5, "mean_absolute_difference_in_changes_between_members_as_percent_of_their_mean_size": 2.0}}}, {"quantity": "the threshold at 0 K of dissociative attachment, with the electron on what remains, in eV", "methods_and_checks": ["A threshold is the least energy that an electron has to bring for the parts at rest, with no barrier or resonance calculated, and a negative one means that the step gives out energy. Single points in PySCF, in a triple-zeta basis with diffuse functions (quadruple zeta for CCSD(T)), on ωB97X-D3(BJ) structures, with a shared spin–orbit shift and, unless the value is vertical, zero-point energy. A member may never have been made. Each ion has the lowest form that any start reached. Other isomers weren't searched for, and may lie lower. Thresholds of attachment aren't checked against measurements."], "members": [{"member": "e⁻ + SnH3(NHtBu) → SnH2(NHtBu)⁻ + H (X = H)", "ωB97M-V": 1.19, "PBE0-D3(BJ)": 1.14, "r²SCAN-D4": 1.11, "B2GP-PLYP-D3(BJ)": 1.15, "CCSD(T)": 1.17}, {"member": "e⁻ + SnMe3(NHtBu) → SnMe2(NHtBu)⁻ + CH3 (X = Me)", "ωB97M-V": 1.17, "PBE0-D3(BJ)": 1.16, "r²SCAN-D4": 0.91, "B2GP-PLYP-D3(BJ)": 1.1}, {"member": "e⁻ + SnCl3(NHtBu) → SnCl2(NHtBu)⁻ + Cl (X = Cl)", "ωB97M-V": 0.25, "PBE0-D3(BJ)": 0.29, "r²SCAN-D4": 0.27, "B2GP-PLYP-D3(BJ)": 0.17}], "agreement": {"margin": 0.05, "all methods": {"on_each_member's_sign": {"agree": 3, "disagree": 0}, "on_each_pair's_order": {"agree": 2, "disagree": 0, "too_close_to_tell": 1}}, "PBE0-D3(BJ) against ωB97M-V": {"on_each_member's_sign": {"agree": 3, "disagree": 0}, "on_each_pair's_order": {"agree": 2, "disagree": 0, "too_close_to_tell": 1}, "mean_difference": -0.00667, "mean_absolute_difference_as_percent_of_the_mean_size": 3.8, "mean_absolute_difference_in_changes_between_members_as_percent_of_their_mean_size": 9.6}, "r²SCAN-D4 against ωB97M-V": {"on_each_member's_sign": {"agree": 3, "disagree": 0}, "on_each_pair's_order": {"agree": 2, "disagree": 0, "too_close_to_tell": 1}, "mean_difference": -0.107, "mean_absolute_difference_as_percent_of_the_mean_size": 13.8, "mean_absolute_difference_in_changes_between_members_as_percent_of_their_mean_size": 29.8}, "B2GP-PLYP-D3(BJ) against ωB97M-V": {"on_each_member's_sign": {"agree": 3, "disagree": 0}, "on_each_pair's_order": {"agree": 2, "disagree": 0, "too_close_to_tell": 1}, "mean_difference": -0.0633, "mean_absolute_difference_as_percent_of_the_mean_size": 7.3, "mean_absolute_difference_in_changes_between_members_as_percent_of_their_mean_size": 4.3}}}]}